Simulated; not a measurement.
{"formula": "Gd0.75Ca0.25TiO3", "space_group": "Pnma", "property": "random alloy", "of": {"alloy": "Gd1-xCaxTiO3", "x": 0.25}, "method": {"name": "r²SCAN+U (U = 1.4 eV on Ti) on a special quasirandom cell of 80 atoms, at 0 K and without the entropy of mixing; the gap is HSE06's without spin–orbit coupling, from that cell's highest filled level to its lowest empty one", "program": "The DFT code, and icet 4.0 for the arrangement", "known_error": "In our tests on seven magnetic oxides of Ti or V, HSE06's gap was 0.9 to 2.2 eV wider than the measured one."}, "notes": ["The gap is that of one small arrangement, whose outermost levels may lie on a few atoms, so it can differ in a larger cell.", "In our tests two codes' mixing energies differed by up to 1.3 meV per atom, which here would be 0.03 eV in the interaction parameter.", "HSE06 can hold up the moments of an open d shell, and open a false gap in a compound that is really a metal, or make a real gap far too wide.", "r²SCAN+U can choose the wrong magnetic order for an end member, or give one to a crystal that really has none.", "The cell holds only 4 Ca atoms, so it is a rough stand-in for a random alloy.", "The distances are means over each shared site's 8 nearest atoms."], "caution": "Some of these results are doubtful; see the notes after them.", "values": {"band_gap_eV": 1.28, "mixing_energy_meV_per_atom": 1.1, "interaction_parameter_eV_per_shared_site": 0.03, "formation_energy_eV_per_atom": -3.524, "net_spin_moment_μB_per_atom": 0.9, "mean_sizes_of_spin_moments_in_atomic_spheres_μB": {"Gd": 6.83, "Ti": 0.5}, "density_g_per_cm3": 6.35, "volume_Å3_per_atom": 11.71, "volume_above_vegards_law_percent": 0.2, "mean_nearest_neighbour_distances_Å": {"Gd–O": 2.47, "Ca–O": 2.51}}, "structure": {"cell": {"a": 5.662, "b": 7.67, "c": 5.391}, "sites": [[{"Gd": 0.75, "Ca": 0.25}, "4c", 0.066, 0.25, 0.482], ["Ti", "4a", 0, 0, 0], ["O", "4c", 0.4686, 0.25, 0.6049], ["O", "8d", 0.1961, 0.552, 0.6974]], "relaxed_in": "r²SCAN+U", "starting_structure": "one between the relaxed GdTiO3 and CaTiO3, both begun in the structure of GdTiO3, which is a calculated one from the Materials Project"}, "ground_state": {"method": "r²SCAN+U", "program": "dft", "energy_above_hull_meV_per_atom": 1}, "notes_on_the_results": {"notes": ["The cell's spins were started in the ferrimagnetic order that was found for GdTiO3, with its ions' orbitals filled as in the end members. No other start was tried, so a lower state may exist, and a real alloy's spins may be disordered. The mixing energy is taken from each end member's own lowest state, which for CaTiO3 has no moments.", "Of its spins, 12 of the 12 on Ti ended against the net moment, and none had turned over.", "The structure is the supercell's average, in GdTiO3's symmetry, and the atoms lie up to 0.12 Å from its sites. A learned potential took the relaxation's first steps, and DFT finished it.", "The formation energy is relative to ferromagnetic hcp Gd, fcc Ca, Ti's fitted energy and O₂'s fitted energy.", "Another structure of this formula, one built by analogy with a form of CaNd₃Mn₄O₁₂, in space group Pm, lies 2 meV per atom above the crystal, which counts as a tie, and has nearly the same volume."]}, "run_times": {"this_property": ["r²SCAN+U single point, 27 runs (20 atoms, spin-polarised): from 12 s (24 k-points, light settings) to 42 s (180 k-points) on 4 vCPUs, summing to 11 min.", "r²SCAN+U single point, 18 runs (spin-polarised): from 9 s to 32 s (both of those: 20 atoms, 36 k-points, light settings) on 16 vCPUs, summing to 5.0 min.", "r²SCAN+U search for the lowest filling of the orbitals, 2 runs (20 atoms, 18 k-points, spin-polarised, light settings): 18 s to 3.8 min each on 4 vCPUs.", "r²SCAN+U relaxation, 2 runs (20 atoms, spin-polarised): 14 s (36 k-points, 6 steps) and 60 s (90 k-points, 8 steps) on 16 vCPUs.", "r²SCAN+U single point with band energies, 3 runs (20 atoms, 180 k-points, spin-polarised): from 13 s (bands at 10 k-points) to 26 s (bands at 73 k-points) on 16 vCPUs (AMD EPYC), summing to 56 s.", "The learned potential PET-MAD, first guess at the structure, which DFT may not use (20 atoms): 15 s on 4 vCPUs (AMD EPYC).", "r²SCAN+U single point, 3 runs (20 atoms): from 19 s (36 k-points, spin-polarised) to 24 s (200 k-points) on 4 vCPUs (AMD EPYC), summing to 63 s.", "r²SCAN+U single point (80 atoms, 48 k-points, spin-polarised): 6.4 min on 16 vCPUs (AMD EPYC).", "r²SCAN+U relaxation, 2 runs (20 atoms, 36 k-points, 5 steps): 16 to 20 s each on 4 vCPUs (AMD EPYC).", "r²SCAN+U relaxation (80 atoms, 3×3×3 k-mesh, spin-polarised, 6 steps): 7.5 min on 16 vCPUs (AMD EPYC).", "r²SCAN+U single point with band energies, 5 runs: from 12 s (20 atoms, 200 k-points, bands at 36 k-points) to 16 min (80 atoms, 48 k-points, bands at 91 k-points, spin-polarised) on 16 vCPUs (AMD EPYC), summing to 40 min.", "The learned potential PET-OMat, relaxations of the shaken end members, with the choice of their supercell (80 atoms): 54 s on 4 vCPUs (AMD EPYC).", "icet and the learned potential PET-OMat, search for a special quasirandom structure, and its relaxation to start DFT from (80 atoms): 43 s on 4 vCPUs (AMD EPYC).", "r²SCAN+U relaxation, unconverged (80 atoms, 3×3×3 k-mesh, spin-polarised, 6 steps): 15 min on 16 vCPUs (AMD EPYC).", "HSE06 single point with band energies (80 atoms, 8 k-points, bands at 3 k-points, spin-polarised): 6.9 min on 32 vCPUs (AMD EPYC).", "Together these used 25 vCPU-hours.", "Its runs, timed or not, include those on its pure end members."]}}